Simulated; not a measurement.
{"formula": "RbSbS2", "space_group": "P-1", "property": "point defect", "of": {"defect": "interstitial H"}, "method": {"name": "HSE06 supercell at one k-point, with the atoms held where r²SCAN+rVV10 left them after a search in PBEsol, and corrected for its size", "program": "VASP 6.6.1, with our DFT code for the band gap and the permittivities, and pydefect 0.10.1 for the correction", "known_error": "Hydrogen's levels were 0.09 eV from measured ones on average in eight semiconductors."}, "notes": ["Charges from +1 to −1 were calculated, in a supercell of 48 atoms whose images lie 10.2 Å apart. There, at one mean-value k-point, away from Γ, VASP relaxed eleven defect structures with PBEsol, and then, with r²SCAN+rVV10, the best at each charge that the defect held. A relaxation stops, often at its first step in the second functional, once it is predicted to gain under 4 meV more in the first or 8 meV in the second, and that gain is counted. One that runs out of steps may have up to 50 meV left. The size correction (after Kumagai and Oba) uses a static permittivity of 6 to 46 by axis.", "VASP then ran HSE06 on three of the defect's structures and on the perfect cell, with the atoms held. Those are the states that were stable in r²SCAN or might become so, and the hybrid hasn't tested any other charge. The valence-band top is the perfect cell's highest level, moved by r²SCAN's step from its k-point to the true top, and the gap of 2.7 eV is HSE06's by our DFT code. These values leave out spin–orbit coupling, which hardly changes the ground state's gap.", "Only its likeliest places were calculated, so a lower one may have been missed. Only the nearest neighbours are listed, so longer bonds may be left out.", "The remaining notes are on the crystal's structure and ground state.", "A measured crystal that otherwise matches it is reported with a distortion to a lower symmetry, which the calculated one lacks.", "The gap in r²SCAN+rVV10 is typically 20 to 30% too narrow, by our tests."], "caution": "Some of these results are doubtful; see the notes after them.", "structure": {"cell": {"a": 6.45, "b": 6.467, "c": 12.095, "alpha": 101.11, "beta": 99.47, "gamma": 103.97}, "sites": [["Rb", "2i", 0.1702, 0.4361, 0.3466], ["Rb", "2i", 0.2118, 0.8907, 0.0778], ["Sb", "2i", 0.2843, 0.9877, 0.5868], ["Sb", "2i", 0.3051, 0.4161, 0.8463], ["S", "2i", 0.2611, 0.0235, 0.8179], ["S", "2i", 0.2915, 0.3754, 0.6239], ["S", "2i", 0.3056, 0.4226, 0.0922], ["S", "2i", 0.3285, 0.983, 0.3665]], "relaxed_in": "r²SCAN+rVV10", "starting_structure": "a calculated one from the Materials Project"}, "values": {"host_band_gap_eV": 2.69, "stable_charges": [1, -1], "transition_levels": [{"charges": "+1/-1", "above_valence_band_eV": 1.69, "below_conduction_band_eV": 1.0}]}, "ground_state": {"method": "r²SCAN+rVV10", "program": "our DFT code", "energy_above_hull_meV_per_atom": 0, "magnetic_order": "none"}, "notes_on_the_results": {"notes": ["As the Fermi level rises through the gap, the defect's charge goes from +1 to −1. (+1/−1) lies 1.69 eV above the valence-band top and 1.00 eV below the conduction-band bottom. It takes more than one electron at once (negative U), and there the charge 0 lies 0.36 eV higher.", "Counting from the valence-band top, the study from r²SCAN+rVV10's energies, in the same gap, has (+1/−1) at 1.60 eV.", "At a charge of +1, it has 1 S at 1.40 Å. At a charge of −1, it has 1 Sb at 1.76 Å, and one S atom has moved 0.8 Å away from it.", "HSE06 often makes so wide a gap too narrow, by a few tenths of an eV or, in the widest, by over 2 eV, so levels may lie further from one edge or both than is given, and one just inside the true gap may be missed.", "The remaining notes are on the crystal's structure and ground state.", "Only estimates put some other structures of this formula higher, so one may still be lower. They rest partly on a stored DFT result in our DFT code's r²SCAN, shifted by a fit to the scale of our DFT code's r²SCAN+rVV10, and partly on a structure that a learned potential relaxed, and DFT didn't."]}, "run_times": {"this_property": ["Our DFT code, r²SCAN single point (16 atoms, 24 k-points): 12 s on 4 vCPUs (AMD EPYC).", "Our DFT code, r²SCAN single point (16 atoms, 100 k-points): 13 s on 16 vCPUs (AMD EPYC).", "Our DFT code, r²SCAN single point with band energies, 3 runs (16 atoms, 24 k-points): from 10 s (bands at 15 k-points) to 16 s (bands at 109 k-points) on 16 vCPUs (AMD EPYC), summing to 38 s.", "Our DFT code, HSE06 single point with band energies (16 atoms, 24 k-points, bands at 4 k-points): 2.9 min on 32 vCPUs (Intel Xeon).", "Our DFT code, r²SCAN single point with band energies (16 atoms, 50 k-points, bands at 4 k-points): 7 s on 16 vCPUs (AMD EPYC).", "Our DFT code, r²SCAN DFPT Γ-point phonons, permittivity and Born charges with their ground state (16 atoms, 40 k-points, further k-points of its own for the field's response): 43 s on 16 vCPUs (AMD EPYC).", "Our DFT code, r²SCAN DFPT Γ-point phonons with their ground state (16 atoms, 160 k-points): 4.2 min on 16 vCPUs (Intel Xeon).", "pydefect, finite-size charge corrections, 13 runs: 2 to 3 s each on 4 vCPUs, summing to 28 s.", "Its runs, timed or not, include those on the perfect crystal, and the semilocal search for the defect's structures."]}}